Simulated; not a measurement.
{"material": "amorphous ZrSiO₄", "defect": "C in place of Si", "method": "These results are calculated by density functional theory, in the hybrid HSE06 unless a key names another functional. The film is modelled by 6 periodic cells, with no surface, which were chosen from 8 for a low energy, a wide gap and few dangling bonds. First the learned potential PET-MAD-S 1.6 quenched them from the melt at about 70 K/ps, with springs to keep hot anions from pairing. r²SCAN then aged each by keeping whichever of over 100 local disturbances lowered it, and r²SCAN+rVV10 relaxed it to zero stress. Plain r²SCAN then relaxed its atoms once more. Each site is a random Si atom of a cell. The film only relaxes about the defect, and isn't melted or annealed with it, so an impurity that was there during growth may be bonded otherwise. Our plane-wave PAW DFT code relaxed each charge at fixed volume and spin, first in r²SCAN (500 eV) from distorted starts and from the neighbouring charges' structures, and then in HSE06 (450 eV) from the best of those, at Γ. Spin–orbit coupling and zero-point motion are left out. Charged cells have Kumagai and Oba's correction, and vertical levels that of Gake et al., both in our own code, with the film's dielectric constants from perturbation theory in r²SCAN, at Γ in one to three of its cells.", "known_error": "In our tests, mostly on vacancies, H and main-group guests in oxides and nitrides, a site's thermodynamic level in HSE06 moved by 0.05 eV in VASP at the same structures (root mean square), by 0.2 in a cell four times as large, and by 0.2 with 60% more starts, which moved a mean of six sites by 0.1. Most hardly moved, and a few by 1 eV or more. Those starts moved HSE06's vertical levels by 0.4 eV, and formation energies in both HSE06 and r²SCAN by 0.2, apart from two sites in Si₃N₄. Where we compared them, HSE06's gaps of such cells lay from about 1.5 eV under measured ones (SiO₂ and AlN) to about 1 over (Nb₂O₅), so whether a level near an edge is in a real film's gap isn't settled.", "check_against_measurements": "In HSE06, eleven vertical levels in amorphous oxides were 0.9 eV from measured absorption, photoemission and detrapping energies (root mean square), which misses our bar of 0.6, though an absorption also has the attraction that these leave out. The error in a change was 1.2 eV, against 2.1 for predicting none. HSE06's thermodynamic levels in two silicate glasses failed against redox potentials in melts: under 80% of pairs were in order, and changes were worse than predicting none. A melt compensates each charge and these cells don't, and the errors follow the defect's charge, by about 1 eV for each unit.", "definitions": "A level is the Fermi level at which two relaxed charges are equal in energy, whatever barrier lies between them. A vertical level keeps the atoms of its first charge, and has no attraction between electron and hole. Each method's edges are its own highest filled and lowest empty levels of the same cell with nothing added. They can be tail states, and they and the film's own traps can lie on the miscoordinated atoms that a fast quench leaves. U is the level at which a charge gains an electron less that at which it loses one. It is given only at sites where every carrier is on or beside the defect, and the spin on the C changes in both steps with no bond between anions made or broken, so its mean needn't be the difference of the mean levels. A carrier counts as spread if under about half of it lies in a sphere of 15 atoms' volume. So small a cell can't hold a shallow, hydrogen-like state. A state with no unpaired electron is spin-restricted. Each method has its own state of each charge, which is the lowest that it found, except that one with a spread carrier has to be 0.7 eV lower to count, and one with a carrier trapped elsewhere 0.5 eV. Charges that weren't tried can be lower, as the film itself can trap further carriers. A bond is any contact within 0.45 Å of the covalent radii's sum that no third atom bridges at over 80°. Formation energies have the Fermi level at the method's own valence edge, and exchange atoms with graphite and Si. They leave out what the glass itself gained, where undoing the defect shows a gain. If the C held all the change, its formal valence would be the charge plus 4. An atom's spin or share is that in its Voronoi cell.", "charges_tried": ["+1", "0", "−1", "−2"], "site": "2 of 6", "place_angstrom": [10.96, 10.26, 3.03], "bonds_of_the_Si_that_was_there_in_r2scan": "O at 1.61, O at 1.64, O at 1.64, O at 1.64 Å", "the_host_cells_atoms_by_number_of_bonds_in_r2scan": {"O": {"2": 32, "3": 39, "4": 1}, "Si": {"4": 18}, "Zr": {"5": 3, "6": 7, "7": 8}}, "structure_before_relaxing_made_from_the_r2scan_host": {"lattice_angstrom": [[11.028, 0.114, 0.381], [0.112, 11.26, 0.017], [0.367, 0.01, 11.612]], "positions_angstrom": {"O1": [5.9, 6.84, 2.68], "O2": [11.51, 11.15, 10.94], "O3": [-0.08, 6.08, 7.48], "O4": [7.45, 10.49, 5.19], "O5": [1.99, 9.55, 8.91], "O6": [4.42, 2.88, 4.65], "O7": [8.17, 1.47, 6.29], "O8": [6.18, 8.03, 11.2], "O9": [11.1, 9.07, 1.96], "O10": [3.85, 5.33, 5.72], "O11": [1.14, 10.84, 6.61], "O12": [5.14, 4.31, 2.47], "O13": [6.89, -0.25, 10.3], "O14": [5.23, 5.64, 10.82], "O15": [6.33, 10.91, 7.71], "O16": [4.76, 4.67, 8.41], "O17": [9.39, 10.22, 3.48], "O18": [1.28, 6.15, 5.4], "O19": [2.7, 10.31, 11.41], "O20": [9.18, 3.65, 7.45], "O21": [5.06, 1.32, 9.52], "O22": [7.92, 8.37, 1.56], "O23": [2.5, 5.04, 3.43], "O24": [4.96, 10.0, 1.11], "O25": [2.21, 4.19, 0.99], "O26": [0.69, 2.37, -0.25], "O27": [0.73, 9.95, 4.07], "O28": [0.64, 6.53, 1.48], "O29": [8.57, 1.56, 2.5], "O30": [10.12, 5.06, 4.32], "O31": [0.73, 7.97, 10.87], "O32": [3.21, 3.15, 10.12], "O33": [4.71, 0.4, 5.49], "O34": [3.58, 7.67, 10.35], "O35": [8.69, 6.06, 6.06], "O36": [5.48, 9.4, 3.85], "O37": [2.67, 9.38, 2.21], "O38": [9.8, 10.63, 6.08], "O39": [6.49, 1.42, 3.72], "O40": [2.38, 7.22, 7.5], "O41": [5.49, 8.11, 7.44], "O42": [6.31, 1.74, 0.93], "O43": [1.35, 2.84, 3.07], "O44": [0.28, 8.41, 6.22], "O45": [6.96, 8.01, 5.37], "O46": [8.93, 7.3, 3.62], "O47": [3.3, 7.43, 4.28], "O48": [8.22, 8.9, 7.86], "O49": [6.65, 3.68, 10.05], "O50": [3.56, 2.24, 7.54], "O51": [9.72, -0.35, 8.96], "O52": [9.34, 9.4, 11.16], "O53": [7.37, 5.11, 3.98], "O54": [0.77, 3.35, 5.64], "O55": [2.47, 0.75, 9.19], "O56": [6.58, 3.38, 6.86], "O57": [9.16, 0.73, 11.39], "O58": [6.99, 6.0, 8.78], "O59": [2.14, 1.23, 4.93], "O60": [10.07, 3.92, 1.77], "O61": [9.07, 3.21, 11.47], "O62": [11.26, 11.65, 2.22], "O63": [9.76, 5.94, 11.79], "O64": [7.19, 10.71, 2.08], "O65": [4.05, 1.13, 2.92], "O66": [3.71, 9.79, 6.68], "O67": [3.67, 7.16, 1.07], "O68": [7.88, 1.68, 8.68], "O69": [7.44, 4.88, 1.45], "O70": [4.62, 10.0, 9.46], "O71": [3.1, 1.89, 0.81], "O72": [10.48, 1.61, 4.68], "Si73": [2.78, 5.98, 4.74], "Si74": [9.98, 10.76, 10.54], "Si75": [8.7, 5.94, 4.43], "Si76": [4.84, 7.13, 11.24], "Si77": [7.92, 2.66, 7.37], "Si78": [7.03, 1.06, 2.18], "Si79": [4.93, 1.39, 4.27], "Si80": [2.52, 2.94, 11.58], "Si81": [6.42, 5.31, 2.64], "Si82": [0.9, 2.18, 4.51], "Si83": [8.86, 4.54, 0.78], "Si84": [5.93, 5.01, 9.49], "Si85": [1.97, 10.68, 10.0], "Si86": [0.98, 7.07, 6.77], "Si87": [5.77, 11.04, 9.24], "Si88": [3.6, 1.94, 9.15], "Si89": [0.27, 9.91, 5.64], "Zr90": [4.66, 3.81, 6.65], "Zr91": [7.49, 2.06, 10.69], "Zr92": [2.79, 0.36, 6.58], "Zr93": [4.33, 8.17, 2.81], "Zr94": [1.81, 8.16, 0.52], "Zr95": [3.41, 11.06, 1.43], "Zr96": [10.44, 4.83, 6.52], "Zr97": [10.13, 1.74, 1.04], "Zr98": [8.72, 0.71, 4.54], "Zr99": [6.85, 9.54, 0.31], "Zr100": [3.47, 3.27, 2.59], "Zr101": [7.64, 8.94, 3.62], "Zr102": [0.59, 4.82, 2.38], "Zr103": [3.64, 8.48, 8.39], "Zr104": [9.83, 7.77, 0.8], "Zr105": [5.68, 9.64, 5.95], "Zr106": [8.45, 10.87, 7.6], "Zr107": [7.38, 7.28, 7.28], "C108": [10.96, 10.26, 3.03]}}, "gap_in_hse06_ev": 5.5, "gap_in_r2scan_ev": 4.24, "levels": [{"charges": "+1/0", "above_valence_edge_in_hse06_ev": 1.26, "below_conduction_edge_in_hse06_ev": 4.24, "above_valence_edge_in_r2scan_ev": 0.54, "notes_on_hse06": ["Here a carrier lies mainly on the film's atoms beyond the defect's first neighbours at charge +1, in a trap that the film has anyway or that the defect made."]}, {"charges": "0/−1", "above_valence_edge_in_hse06_ev": 5.38, "below_conduction_edge_in_hse06_ev": 0.11, "above_valence_edge_in_r2scan_ev": 4.4}, {"charges": "−1/−2", "above_valence_edge_in_hse06_ev": 3.52, "below_conduction_edge_in_hse06_ev": 1.98, "above_valence_edge_in_r2scan_ev": 2.63}, {"charges": "0/−2", "above_valence_edge_in_hse06_ev": 4.45, "below_conduction_edge_in_hse06_ev": 1.05, "above_valence_edge_in_r2scan_ev": 3.51}], "vertical_levels": [{"from_charge": "−1", "to_charge": "0", "above_valence_edge_in_hse06_ev": 3.07, "below_conduction_edge_in_hse06_ev": 2.42}, {"from_charge": "−1", "to_charge": "−2", "above_valence_edge_in_hse06_ev": 6.01, "below_conduction_edge_in_hse06_ev": -0.51, "notes_on_hse06": ["Here it lies within the conduction band."]}, {"from_charge": "−2", "to_charge": "−1", "above_valence_edge_in_hse06_ev": 1.09, "below_conduction_edge_in_hse06_ev": 4.4}], "u_by_charge_in_hse06_ev": {"−1": -1.87}, "states_in_hse06": [{"charge": "+1", "unpaired_electrons": 1, "carriers": "some trapped elsewhere in the film", "lowest_of_the_charges_tried_at_fermi_levels": "below 1.26 eV", "formation_energy_in_r2scan_ev": 5.14, "correction_included_in_hse06_ev": 0.1, "bonds_of_the_added_C": "O at 1.25, O at 1.28, O at 1.29 Å", "atoms_with_most_spin": [{"atom": "O24", "spin": 0.87, "from_the_added_atom_angstrom": 5.8, "bonds": "Zr at 2.10, Zr at 2.31 Å"}], "other_minima": [{"uncorrected_energy_over_this_in_hse06_ev": 0.37, "unpaired_electrons": 1}, {"uncorrected_energy_over_this_in_hse06_ev": 0.47, "unpaired_electrons": 1}], "unpaired_electrons_tried_in_either_method": [1], "starts": {"HSE06": 3, "r²SCAN": 12}, "largest_force_ev_per_angstrom": 0.021, "relaxed_positions_of_atoms_that_moved_over_0.15_angstrom": {"O1": [6.0, 6.98, 2.8], "O3": [0.0, 5.88, 7.58], "O4": [7.44, 10.42, 5.04], "O9": [10.99, 9.09, 2.3], "O11": [1.23, 10.62, 6.39], "O12": [5.12, 4.46, 2.48], "O17": [9.47, 9.98, 3.57], "O24": [5.1, 9.71, 1.29], "O26": [0.6, 2.6, -0.39], "O27": [0.46, 9.42, 4.04], "O29": [8.61, 1.36, 2.5], "O31": [0.74, 8.25, 11.04], "O44": [0.16, 8.23, 6.38], "O56": [6.55, 3.25, 6.75], "O62": [11.7, 12.0, 1.99], "O65": [3.9, 1.16, 2.83], "O71": [2.98, 2.0, 0.77], "O72": [10.52, 1.49, 4.57], "Si79": [4.84, 1.36, 4.15], "Si80": [2.46, 3.07, 11.5], "Si86": [1.01, 6.94, 6.9], "Si89": [0.17, 9.67, 5.71], "Zr95": [2.53, 11.38, 1.64], "Zr101": [7.47, 8.78, 3.58], "C108": [10.66, 9.52, 3.42]}}, {"charge": "0", "unpaired_electrons": 0, "lowest_of_the_charges_tried_at_fermi_levels": "above 1.26 eV and below 4.45 eV", "formation_energy_in_r2scan_ev": 5.68, "bonds_of_the_added_C": "O at 1.27, O at 1.27, O at 1.28 Å", "unpaired_electrons_tried_in_either_method": [0], "starts": {"HSE06": 1, "r²SCAN": 10}, "largest_force_ev_per_angstrom": 0.039, "relaxed_positions_of_atoms_that_moved_over_0.15_angstrom": {"O3": [-0.14, 6.06, 7.63], "O4": [7.6, 10.36, 5.05], "O8": [6.14, 8.05, 11.4], "O9": [11.03, 9.32, 1.91], "O10": [3.5, 5.07, 5.9], "O11": [1.04, 11.2, 7.16], "O17": [9.68, 10.26, 3.33], "O18": [1.13, 6.33, 5.54], "O19": [2.64, 10.24, 11.53], "O23": [2.33, 5.1, 3.53], "O24": [5.05, 10.42, 0.85], "O27": [1.57, 10.11, 5.04], "O28": [0.52, 6.69, 1.52], "O37": [2.83, 9.32, 2.23], "O38": [9.95, 10.63, 6.09], "O40": [2.38, 7.15, 7.69], "O43": [1.2, 2.94, 2.98], "O44": [0.26, 8.55, 6.77], "O47": [3.36, 7.29, 4.53], "O54": [0.7, 3.49, 5.59], "O55": [2.56, 0.79, 9.61], "O59": [2.19, 1.54, 4.82], "O60": [9.97, 4.03, 1.73], "O62": [11.03, 11.52, 2.08], "O71": [3.02, 1.94, 0.95], "Si73": [2.6, 5.93, 4.92], "Si82": [0.85, 2.34, 4.48], "Si86": [0.94, 7.11, 7.03], "Si89": [0.41, 10.05, 6.17], "Zr90": [4.57, 3.66, 6.73], "Zr92": [2.6, 0.08, 6.13], "Zr93": [4.23, 8.0, 2.99], "Zr97": [10.02, 1.94, 0.95], "Zr98": [8.86, 0.63, 4.52], "Zr101": [7.52, 8.84, 3.58], "C108": [10.59, 10.39, 2.44]}}, {"charge": "−1", "unpaired_electrons": 1, "carriers": "on or beside the defect", "formation_energy_in_r2scan_ev": 10.08, "correction_included_in_hse06_ev": 0.19, "bonds_of_the_added_C": "O at 1.31, O at 1.33, O at 1.35 Å", "atoms_with_most_spin": [{"atom": "C108", "spin": 0.39}, {"atom": "Zr97", "spin": 0.2, "from_the_added_atom_angstrom": 2.7, "bonds": "O at 1.97, O at 2.08, O at 2.11, O at 2.13, O at 2.37, O at 2.50, O at 2.64 Å"}, {"atom": "O62", "spin": 0.11, "from_the_added_atom_angstrom": 1.3, "bonds": "C at 1.33, Zr at 2.13 Å"}], "other_minima": [{"uncorrected_energy_over_this_in_hse06_ev": -0.43, "unpaired_electrons": 1, "carriers": "some trapped elsewhere in the film"}], "unpaired_electrons_tried_in_either_method": [1], "starts": {"HSE06": 2, "r²SCAN": 20}, "largest_force_ev_per_angstrom": 0.026, "relaxed_positions_of_atoms_that_moved_over_0.15_angstrom": {"O4": [7.63, 10.41, 5.09], "O8": [6.12, 8.08, 11.41], "O9": [10.98, 9.36, 1.77], "O10": [3.56, 5.11, 5.9], "O11": [1.06, 11.22, 7.18], "O17": [9.65, 10.3, 3.29], "O18": [1.19, 6.37, 5.51], "O19": [2.63, 10.26, 11.53], "O24": [5.01, 10.44, 0.86], "O27": [1.62, 10.14, 5.07], "O28": [0.53, 6.72, 1.54], "O37": [2.84, 9.3, 2.24], "O38": [10.0, 10.66, 6.09], "O40": [2.41, 7.17, 7.68], "O43": [1.27, 2.99, 3.04], "O44": [0.29, 8.57, 6.76], "O47": [3.44, 7.32, 4.53], "O54": [0.77, 3.56, 5.64], "O55": [2.52, 0.79, 9.57], "O59": [2.21, 1.56, 4.88], "O72": [10.53, 1.75, 4.75], "Si73": [2.66, 5.96, 4.89], "Si82": [0.9, 2.4, 4.53], "Si86": [0.98, 7.13, 7.0], "Si89": [0.45, 10.08, 6.18], "Zr90": [4.58, 3.67, 6.73], "Zr92": [2.64, 0.12, 6.17], "Zr93": [4.3, 8.0, 2.95], "Zr97": [10.12, 1.55, 0.94], "Zr98": [8.97, 0.64, 4.5], "C108": [10.53, 10.48, 2.28]}}, {"charge": "−2", "unpaired_electrons": 0, "carriers": "on or beside the defect", "lowest_of_the_charges_tried_at_fermi_levels": "above 4.45 eV", "formation_energy_in_r2scan_ev": 12.7, "correction_included_in_hse06_ev": 0.65, "bonds_of_the_added_C": "O at 1.27, O at 1.29, Zr at 2.28 Å", "unpaired_electrons_tried_in_either_method": [0, 2], "starts": {"HSE06": 1, "r²SCAN": 29}, "largest_force_ev_per_angstrom": 0.034, "relaxed_positions_of_atoms_that_moved_over_0.15_angstrom": {"O3": [-0.06, 5.98, 7.63], "O7": [8.36, 1.4, 6.22], "O8": [6.09, 8.07, 11.42], "O9": [11.13, 9.66, 1.74], "O10": [3.59, 5.1, 5.86], "O11": [1.03, 11.17, 7.24], "O17": [9.31, 9.95, 3.61], "O18": [1.2, 6.3, 5.54], "O20": [9.07, 3.71, 7.35], "O23": [2.4, 5.14, 3.5], "O24": [4.96, 10.47, 0.86], "O27": [1.6, 10.06, 5.14], "O28": [0.54, 6.83, 1.7], "O31": [0.67, 7.96, 11.02], "O37": [2.83, 9.31, 2.21], "O38": [9.98, 10.55, 6.17], "O40": [2.45, 7.09, 7.69], "O42": [6.5, 1.76, 0.91], "O43": [1.27, 3.0, 3.03], "O44": [0.3, 8.48, 6.85], "O46": [8.9, 7.2, 3.43], "O47": [3.39, 7.35, 4.53], "O51": [9.61, -0.5, 8.95], "O54": [0.62, 3.39, 5.6], "O55": [2.54, 0.76, 9.5], "O56": [6.53, 3.18, 6.75], "O57": [9.23, 0.82, 11.25], "O59": [2.19, 1.5, 4.87], "O62": [11.92, 11.74, 1.98], "O63": [9.72, 6.05, 11.93], "O66": [3.82, 9.75, 6.8], "O70": [4.75, 9.92, 9.52], "O71": [3.04, 2.01, 0.88], "O72": [10.63, 1.48, 4.53], "Si73": [2.67, 5.96, 4.89], "Si86": [1.01, 7.05, 7.05], "Si89": [0.43, 9.99, 6.27], "Zr90": [4.61, 3.65, 6.69], "Zr92": [2.6, 0.08, 6.19], "Zr93": [4.28, 8.02, 2.96], "Zr98": [8.99, 0.39, 4.5], "Zr104": [9.77, 7.86, 1.01], "C108": [10.96, 10.92, 1.7]}}]}